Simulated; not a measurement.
{"formula": "Cs2Cu5Se4", "space_group": "Cmcm", "property": "electric field gradients and quadrupole couplings", "method": {"name": "r²SCAN", "program": "dft", "known_error": "In our tests on 74 crystals, 83 quadrupole couplings of various elements lay typically 10% from the measured ones, and within 25% four times in five, though small ones can be far off."}, "notes": ["The gradients are for atoms at rest. Vzz is the tensor's principal value of largest size. A coupling is the size of eQVzz/h, for the isotope's tabulated quadrupole moment Q (Stone, IAEA, INDC(NDS)-0833, 2021). A site's number counts its element's sites in the structure's order."], "caution": "Some of these results are doubtful; see the notes after them.", "structure": {"cell": {"a": 3.982, "b": 19.602, "c": 13.2}, "sites": [["Cs", "4a", 0, 0, 0], ["Cs", "4c", 0, 0.1399, 0.25], ["Cu", "4c", 0, 0.9132, 0.25], ["Cu", "8f", 0, 0.216, 0.5414], ["Cu", "8f", 0, 0.3496, 0.1586], ["Se", "4c", 0, 0.4778, 0.25], ["Se", "4c", 0, 0.7916, 0.25], ["Se", "8f", 0, 0.3418, 0.5196]], "relaxed_in": "r²SCAN", "starting_structure": "a calculated one from the Materials Project"}, "values": {"sites": {"Cs1": {"Vzz_1e21_V_per_m2": -6.72, "asymmetry": 0.56, "isotope": "133Cs", "quadrupole_coupling_size_MHz": 0.557, "highest_NQR_line_MHz": 0.116}, "Cs2": {"Vzz_1e21_V_per_m2": 4.63, "asymmetry": 0.04, "isotope": "133Cs", "quadrupole_coupling_size_MHz": 0.384, "highest_NQR_line_MHz": 0.082}, "Cu1": {"Vzz_1e21_V_per_m2": 5.74, "asymmetry": 0.43, "Vzz_axis": "along c", "isotope": "63Cu", "quadrupole_coupling_size_MHz": 30.6, "highest_NQR_line_MHz": 15.7}, "Cu2": {"Vzz_1e21_V_per_m2": 1.67, "asymmetry": 0.17, "Vzz_axis": "at 59° to its shortest bond (to Se)", "isotope": "63Cu", "quadrupole_coupling_size_MHz": 8.88, "highest_NQR_line_MHz": 4.46}, "Cu3": {"Vzz_1e21_V_per_m2": -4.57, "asymmetry": 0.05, "Vzz_axis": "along its bonds to Cu and Se", "isotope": "63Cu", "quadrupole_coupling_size_MHz": 24.3, "highest_NQR_line_MHz": 12.2}, "Se1": {"Vzz_1e21_V_per_m2": -13.6, "asymmetry": 0.17}, "Se2": {"Vzz_1e21_V_per_m2": 8.66, "asymmetry": 0.46}, "Se3": {"Vzz_1e21_V_per_m2": 7.15, "asymmetry": 0.37}}}, "ground_state": {"method": "r²SCAN", "program": "dft", "energy_above_hull_meV_per_atom": 12, "magnetic_order": "none"}, "notes_on_the_results": {"notes": ["At Cu2, a coarser mesh of k-points changes the gradient by 9%.", "By Löwdin's projections, Cu1's d orbitals hold 9.76 electrons, and dxy + dx²−y² − (dxz + dyz)/2 − dz² is −0.10, with z along the axis of Vzz; Cu2's d orbitals hold 9.79 electrons, and dxy + dx²−y² − (dxz + dyz)/2 − dz² is −0.01, with z along the axis of Vzz; Cu3's d orbitals hold 9.81 electrons, and dxy + dx²−y² − (dxz + dyz)/2 − dz² is +0.02, with z along the axis of Vzz. These counts move charge from anions to cations, so they compare only between sites with like neighbours, and to about 0.03 electron. A positive imbalance makes Vzz more positive, but uneven p orbitals, which aren't counted, often outweigh it.", "At Cs1, Cs2, Se1, Se2 and Se3, a coarser mesh of k-points may change the gradient by up to a quarter, or by 0.04 × 10²¹ V/m² where it is small.", "The remaining notes are on the crystal's structure and ground state.", "The ground state's Fermi level lies about 0.4 eV below a gap of about 1.0 eV, with 2 holes between them for every 22 atoms."]}, "run_times": {"this_property": ["r²SCAN single point with electric field gradients, 2 runs (22 atoms): 33 s (180 k-points) and 59 s (432 k-points) on 16 vCPUs (AMD EPYC).", "r²SCAN single point (22 atoms, 180 k-points): 50 s on 16 vCPUs (AMD EPYC).", "Together these used 38 vCPU-minutes."]}}